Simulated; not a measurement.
{"formula": "ZnAlCr4S8", "space_group": "F-43m", "property": "optical response and colour of a metal", "method": {"name": "r²SCAN", "program": "dft", "known_error": "In our tests on 21 metals, its reflectance near 633 nm missed the measured one by 4 percentage points in the median, but by 19 to 28 in copper, TiN and AuAl₂, and in an earlier test by 38 in VN."}, "notes": ["The spectrum is that of independent particles, without local fields or spin–orbit coupling. The free electrons' damping isn't calculated, but taken as 0.1 eV. The transitions between bands are smeared by 0.1 eV, and their lifetimes, which would smooth peaks and dips, are left out.", "A reflectance is a flat surface's at normal incidence, and the colour is that of its mirror reflection in daylight. They and ε are means over polarisations. The film is free-standing and has that mean ε, and the sunlight is AM1.5G. The sphere is far smaller than the wavelength, and a value for a range is a mean over photon energy. The dip is the lowest clear local minimum from 390 to 750 nm, and its place is only rough.", "These are the figures of the magnetic order that is given, and can change much with that order. The plasma energy and colour can be far off if the moments are false.", "The lowest plasmon is taken as the first energy at which ε₁ rises through zero with an ε₂ under 2, or under 5 if that zero is sharp. The strongest peak of energy loss can lie far higher.", "The remaining notes are on the crystal's structure and ground state.", "Without a U, r²SCAN can turn an insulating sulfide or selenide with moments into a metal, as r²SCAN did GaV₄S₈ in our tests, though most such metals had no gap in HSE06 either.", "r²SCAN can give a metal moments that are too large, or that the real one lacks, and can choose the wrong order."], "values": {"unscreened_plasma_energy_of_free_electrons_eV": 2.3, "lowest_plasmon_eV": 0.98, "interband_onset_eV": null, "width_of_clear_window_above_plasmon_eV": 0.8, "reflectance_percent": {"450 nm": 30, "550 nm": 29, "633 nm": 25, "650 nm": 25}, "permittivity_at_633_nm": {"ε1": 8.9, "ε2": 2.0}, "dip_in_reflectance": {"wavelength_nm": 410, "reflectance_percent": 24}, "interband_ε2": {"0.5 eV": 5.3, "0.75 eV": 5.5, "1 eV": 0.74, "1.25 eV": 0.2, "1.5 eV": 0.11, "2 eV": 2.0, "3 eV": 4.7, "5 eV": 8.2}, "colour_CIELAB": {"L*": 60, "a*": -3, "b*": -2, "C*": 4}, "sunlight_absorbed_by_an_opaque_piece_percent": 74, "daylight_through_a_10_nm_film_percent": 61, "absorption_of_a_small_sphere_in_water_um2_per_um3": {"400 to 700 nm": 6.8, "700 to 1350 nm": 2.7}, "mean_interband_ε2_from_800_to_2500_nm": 2.4}, "structure": {"cell": {"a": 10.011}, "sites": [["Zn", "4a", 0, 0, 0], ["Al", "4c", 0.25, 0.25, 0.25], ["Cr", "16e", 0.6266, 0.6266, 0.6266], ["S", "16e", 0.3819, 0.3819, 0.3819], ["S", "16e", 0.8659, 0.8659, 0.8659]], "relaxed_in": "r²SCAN", "starting_structure": "a guess, made by putting other elements into another crystal's structure, and relaxing or resizing it with learned potentials"}, "ground_state": {"method": "r²SCAN", "program": "dft", "energy_above_hull_meV_per_atom": 20, "magnetic_order": "ferromagnetic"}, "notes_on_the_results": {"notes": ["With the transitions between bands, the lowest plasmon lies at 0.98 eV, where the mean ε₁ rises through zero and ε₂, with the free electrons' part, is 1.4.", "Up to 8 eV, the mean ε₂ of the transitions between bands has local peaks of 8.2 at 0.6 eV, 6.6 at 2.8 eV, 7.9 at 3.7 eV and 8.4 at 5.1 eV. It is already over 1 at 0.3 eV, the lowest energy that is looked at, so no onset is given. But it falls under 1 higher up. Counting only energies below 5 eV, it stays there longest from 0.96 eV, and that stretch ends at 1.78 eV. It stays under 1 from the plasmon up to 1.78 eV, which is a clear window of 0.80 eV.", "Between 0.5 and 5 eV, a small sphere of it in water absorbs with its most prominent peak at 0.87 eV, where its cross-section for each volume is 32 μm² per μm³ and ε is −2.7 + 2.6i. The sphere's plasmon needs ε₁ near −3.5 and a small ε₂.", "The remaining notes are on the crystal's structure and ground state.", "The ground state's Fermi level lies about 0.8 eV above a gap of about 0.9 eV, with 1 electron between them for every 14 atoms."]}, "run_times": {"this_property": ["r²SCAN single point with independent-particle optics (14 atoms, 7×7×7 k-mesh, 94 empty bands, spin-polarised): 22 min on 4 vCPUs (AMD EPYC)."]}}